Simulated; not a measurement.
{"formula": "Ba5PdAu4", "space_group": "P4/mmm", "property": "optical response and colour of a metal", "method": {"name": "r²SCAN", "program": "dft", "known_error": "In our tests on 21 metals, its reflectance near 633 nm missed the measured one by 4 percentage points in the median, but by 19 to 28 in copper, TiN and AuAl₂, and in an earlier test by 38 in VN."}, "notes": ["The spectrum is that of independent particles, without local fields or spin–orbit coupling. The free electrons' damping isn't calculated, but taken as 0.1 eV. The transitions between bands are smeared by 0.1 eV, and their lifetimes, which would smooth peaks and dips, are left out.", "A reflectance is a flat surface's at normal incidence, and the colour is that of its mirror reflection in daylight. They and ε are means over polarisations. The film is free-standing and has that mean ε, and the sunlight is AM1.5G. The sphere is far smaller than the wavelength, and a value for a range is a mean over photon energy. The dip is the lowest clear local minimum from 390 to 750 nm, and its place is only rough.", "r²SCAN puts the filled d bands of Au too high, so any transitions from them begin too low, in a true metal by some tenths of an eV.", "The lowest plasmon is taken as the first energy at which ε₁ rises through zero with an ε₂ under 2, or under 5 if that zero is sharp. The strongest peak of energy loss can lie far higher. Over 8 eV ε₁ often grazes zero, so the plasmon can be many eV wide, and another zero could have counted. Its energy hasn't been tested against measurement."], "values": {"unscreened_plasma_energy_of_free_electrons_eV": 4.51, "least_unscreened_plasma_energy_over_polarisations_eV": 4.19, "polarisation_of_plasmon_and_onset": "across c", "lowest_plasmon_eV": 8.83, "interband_onset_eV": null, "reflectance_percent": {"450 nm": 37, "550 nm": 40, "633 nm": 40, "650 nm": 40}, "permittivity_at_633_nm": {"ε1": 0.57, "ε2": 9.7}, "dip_in_reflectance": {"wavelength_nm": 400, "reflectance_percent": 22}, "interband_ε2": {"0.5 eV": 15, "0.75 eV": 8.3, "1 eV": 5.6, "1.25 eV": 5.8, "1.5 eV": 6.5, "2 eV": 9.2, "3 eV": 4.3, "5 eV": 6.0}, "colour_CIELAB": {"L*": 70, "a*": -4, "b*": 4, "C*": 5}, "sunlight_absorbed_by_an_opaque_piece_percent": 50, "daylight_through_a_10_nm_film_percent": 43, "width_of_hyperbolic_range_eV": 0.0, "absorption_of_a_small_sphere_in_water_um2_per_um3": {"400 to 700 nm": 28, "700 to 1350 nm": 14}, "mean_interband_ε2_from_800_to_2500_nm": 7.8}, "structure": {"cell": {"a": 3.963, "c": 19.763}, "sites": [["Ba", "1a", 0, 0, 0], ["Ba", "2g", 0, 0, 0.2026], ["Ba", "2g", 0, 0, 0.4052], ["Pd", "1d", 0.5, 0.5, 0.5], ["Au", "2h", 0.5, 0.5, 0.1011], ["Au", "2h", 0.5, 0.5, 0.3024]], "relaxed_in": "r²SCAN", "starting_structure": "a calculated one from the Alexandria database"}, "ground_state": {"method": "r²SCAN", "program": "dft", "energy_above_hull_meV_per_atom": 33, "magnetic_order": "none"}, "notes_on_the_results": {"notes": ["The free electrons' plasma energy is 4.51 eV (4.7 across c and 4.2 along c). The plasmon is given for light polarised across c, where the crystal conducts best. That polarisation's ε₁ first rises through zero at 1.51 eV, but with an ε₂ of 7.3 that is too damped to count as a plasmon. The lowest zero that is sharp, or has little loss, is the plasmon at 8.83 eV.", "Up to 8 eV, the mean ε₂ of the transitions between bands has local peaks of 9.6 at 1.9 eV and 7.9 at 3.7 eV. For light polarised across c, the ε₂ of the transitions between bands is already over 1 at 0.3 eV, the lowest energy that is looked at, so no onset is given. A clear window, in which it stays under 1 just above the plasmon, is looked for only where the plasmon lies under 5 eV.", "At 633 nm, depending on the polarisation, it reflects 42% across c and 36% along c, a contrast of 6 points.", "Between 0.5 and 5 eV, a small sphere of it in water absorbs with its most prominent peak at 2.82 eV, where its cross-section for each volume is 43 μm² per μm³ and ε is −1.3 + 5.3i for the polarisation that absorbs most. By 5 eV that cross-section has risen further, to 73. The sphere's plasmon needs ε₁ near −3.5 and a small ε₂.", "From 1.98 eV to 2.37 eV, ε₁ is negative for one polarisation and positive for another, and that is the widest of several such stretches. But to count as hyperbolic it has to be larger in size than ε₂ in both, and no such range is 0.05 eV wide. Within that stretch it comes nearest at 2.20 eV, where ε is −0.53 + 8.8i across c and 3.7 + 10i along c."]}, "run_times": {"this_property": ["r²SCAN single point with independent-particle optics (10 atoms, 256 k-points, 128-point k-mesh for the optics, 191 bands, k·p interpolation between the k-points): 2.0 min on 4 vCPUs (AMD EPYC)."]}}